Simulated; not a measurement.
{"formula": "Rb2AgEuF6", "space_group": "P-1", "property": "band gap", "method": {"name": "HSE06, without phonons or spin–orbit coupling", "program": "dft", "known_error": "We have no test on trivalent europium, whose empty 4f level may set the gap, and in our tests on three chalcogenides of divalent europium, whose gaps start from 4f levels, HSE06 was 1 to 1.5 eV narrower than the measured gap."}, "notes": ["HSE06 with spin–orbit coupling isn't set up here for magnets.", "Spin–orbit coupling, which is left out, splits a partly filled f shell, and may change this gap markedly.", "Coordinates of k are in the reciprocal axes of the conventional cell.", "The remaining notes are on the crystal's structure and ground state.", "r²SCAN puts Eu's filled 4f levels too high, which narrows the gap of a compound of divalent Eu or closes it, and its volume can be 5% too small. It also binds trivalent Eu too weakly, by about 0.6 eV for each Eu atom beyond its usual error, in our test against measurement.", "r²SCAN can choose the wrong magnetic order, or give one to a crystal that really has none."], "caution": "The crystal's structure or ground state is in some doubt; see the notes after the results.", "structure": {"cell": {"a": 6.357, "b": 6.366, "c": 6.378, "alpha": 61.39, "beta": 61, "gamma": 62.03}, "sites": [["Rb", "2i", 0.2553, 0.2381, 0.2421], ["Ag", "1a", 0, 0, 0], ["Eu", "1h", 0.5, 0.5, 0.5], ["F", "2i", 0.1795, 0.3417, 0.7663], ["F", "2i", 0.3047, 0.8004, 0.6788], ["F", "2i", 0.3057, 0.7653, 0.2141]], "relaxed_in": "r²SCAN", "starting_structure": "a calculated one, made by putting other elements into a structure from the Materials Project or the Crystallography Open Database and relaxing it with the learned potential PET-OMat"}, "values": {"band_gap_eV": 2.71, "gap_type": "direct", "valence_top_at": "zone-boundary point k = (0.5, 0.5, 0.5)", "conduction_bottom_at": "zone-boundary point k = (0.5, 0.5, 0.5)", "least_direct_gap_eV": 2.71, "band_gap_with_spin_orbit_eV": null}, "ground_state": {"method": "r²SCAN", "program": "dft", "energy_above_hull_meV_per_atom": 52, "band_gap_eV": 0.26, "magnetic_order": "ferromagnetic", "kind_of_order_is_decided_in_this_method": false}, "notes_on_the_results": {"notes": ["Both edges belong to the majority spin.", "The remaining notes are on the crystal's structure and ground state.", "The crystal's relaxation began in space group I4/m with 10 atoms in the primitive cell, and didn't keep that symmetry.", "Its Eu has a moment of about 6 μB, which marks it as trivalent, or nearly so. The real trivalent ion has no moment in its ground state, since its orbital moment, which is left out here, cancels its spin. r²SCAN also puts its one empty majority-spin 4f level at or just above the Fermi level, which closes any real gap or makes it far too narrow.", "The magnetic order is undecided, since the lowest states are too close to rank with confidence.", "The gap depends on the order: in r²SCAN and on the same k-points, another state, with opposed spins and no net moment, has a gap that is 0.12 eV wider."]}, "run_times": {"this_property": ["HSE06 single point with band energies (10 atoms, 60 k-points, bands at 6 k-points, spin-polarised): 30 s on 16 vCPUs (AMD EPYC)."]}}